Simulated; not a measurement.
{"formula": "BaCuRuF7", "space_group": "Cc", "property": "a calculation that gave no result", "of": {"calculation": "magnetocrystalline anisotropy", "settings": {"functional": "r2SCAN", "self-consistent": false}}, "method": {"name": "magnetocrystalline anisotropy, for the crystal as relaxed in r²SCAN", "program": "dft"}, "notes": ["The remaining notes are on the crystal's structure and ground state.", "r²SCAN can choose the wrong magnetic order, or give one to a crystal that really has none."], "caution": "The crystal's structure or ground state is in some doubt; see the notes after the results.", "structure": {"cell": {"a": 10.822, "b": 10.066, "c": 5.642, "beta": 119.44}, "sites": [["Ba", "4a", 0, 0.1818, 0], ["Cu", "4a", 0.1906, 0.404, 0.6244], ["Ru", "4a", 0.3185, 0.1151, 0.8638], ["F", "4a", 0.0132, 0.3105, 0.5169], ["F", "4a", 0.1248, 0.4253, 0.2386], ["F", "4a", 0.1286, 0.0493, 0.7466], ["F", "4a", 0.2608, 0.2852, 0.9731], ["F", "4a", 0.265, 0.1936, 0.5095], ["F", "4a", 0.3749, 0.457, 0.7252], ["F", "4a", 0.3749, 0.0554, 0.2415]], "relaxed_in": "r²SCAN", "starting_structure": "a calculated one from the Open Quantum Materials Database"}, "ground_state": {"method": "r²SCAN", "program": "dft", "energy_above_hull_meV_per_atom": 39, "magnetic_order": "ferromagnetic"}, "notes_on_the_results": {"notes": ["The anisotropy is not settled, since second variation couldn't be solved, and self-consistent runs alone aren't made for an order of so low a symmetry. The finest k-mesh has 75 points, with a smearing of 0.05 eV.", "The remaining notes are on the crystal's structure and ground state.", "Without a U, the gap in r²SCAN of a compound with moments on an open d shell can be several times too narrow.", "The ground state leaves out spin–orbit coupling, which is strong on Ru, and can change or remove the moments, and with them the order and any gap."]}, "run_times": {"this_calculation": ["r²SCAN single point with force-theorem magnetic anisotropy, stopped by an error (20 atoms, 75 k-points, spin-polarised): 1.7 min on 16 vCPUs (AMD EPYC).", "r²SCAN single point (20 atoms, 75 k-points, spin-polarised): 69 s on 16 vCPUs (AMD EPYC).", "pymatgen, Ewald sums of magnetic dipoles: 1 s on 4 vCPUs (AMD EPYC).", "Together these used 46 vCPU-minutes."]}}